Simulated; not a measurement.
{"formula": "Ti2VSb", "space_group": "P4_2/mmc", "property": "Mössbauer parameters", "of": {"nucleus": "121Sb"}, "method": {"name": "r²SCAN", "program": "dft", "known_error": "In our tests its isomer shifts missed 16 measured ones by 0.5 mm/s on average, and its quadrupole couplings missed 83 measured ones of various elements, three of them Sb's, by 10% in the median."}, "notes": ["The parameters are for atoms at rest. Velocities are for the γ ray of 37.13 keV. The coupling is eQVzz, for the ground level's tabulated quadrupole moment Q of −543 mb (Stone, IAEA, INDC(NDS)-0833, 2021).", "The hyperfine field rests on the calculated magnetic order, leaves out its orbital and dipolar parts, and isn't given as a value. At Sb in Pd₂MnSb it was 15% too large (Phys. Rev. C 13, OSTI 7362589).", "The isomer shift is against InSb, from the density at the nucleus by a straight line that is fitted to the measured shifts of 16 sites. In our tests that line put InSb itself at +0.47 mm/s, and not at zero. How well it ranks similar crystals hasn't been tested.", "Spin–orbit coupling is left out, which can move the gradients at and beside Sb. In our tests it moved some heavy elements' by next to nothing, and Bi's in Bi₂Se₃ by over half.", "The gradients are those of the magnetic state, whose order, uneven filling of the orbitals or slight distortion can give a site a gradient or an asymmetry that the structure's symmetry forbids.", "Where the asymmetry is near 1, the signs and Vzz's axis say little.", "The remaining notes are on the crystal's structure and ground state.", "r²SCAN can give a metal moments that are too large, or that the real one lacks, and can choose the wrong order."], "values": {"sites": {"Sb": {"isomer_shift_mm_per_s": 3.12, "quadrupole_coupling_mm_per_s": 2.17, "Vzz_1e21_V_per_m2": -4.94, "asymmetry": 0.93, "Vzz_axis": "at right angles to c", "contact_hyperfine_field_T": null}}}, "structure": {"cell": {"a": 5.12, "c": 5.175}, "sites": [["Ti", "4j", 0.2518, 0, 0], ["V", "2f", 0.5, 0.5, 0.25], ["Sb", "2c", 0, 0.5, 0]], "relaxed_in": "r²SCAN", "starting_structure": "a calculated one from the Open Quantum Materials Database"}, "ground_state": {"method": "r²SCAN", "program": "dft", "energy_above_hull_meV_per_atom": 34, "magnetic_order": "antiferromagnetic"}, "notes_on_the_results": {"notes": ["At Sb the calculation gives a contact hyperfine field of zero.", "By Löwdin's projections, Sb's valence shell holds 1.48 s and 3.91 p electrons, of which the p orbital along the axis of Vzz holds 1.32 electrons, and the two across it 1.30 each on average. These counts move charge from anions to cations, so they compare only between sites with like neighbours, and to about 0.03 electron. In our tests an imbalance of under 0.2 electron followed the gradient poorly. In a few test crystals an s electron was worth about −19 mm/s of shift, and a p electron +1."]}, "run_times": {"this_property": ["r²SCAN single point with electric field gradients, 2 runs (16 atoms, spin-polarised): 22 s (320 k-points) and 28 s (686 k-points) on 16 vCPUs (AMD EPYC).", "r²SCAN single point (16 atoms, 320 k-points, spin-polarised): 28 s on 16 vCPUs (AMD EPYC).", "Together these used 21 vCPU-minutes."]}}